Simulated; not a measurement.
{"series": "A metal's adatom takes a ligand from the terrace and desorbs (the metal and its face: Ta on Ta(110); the element that it takes: Br; the atoms of that element that it already has: 1; its other ligands, which are O atoms: 0)", "what_changes": "the atoms of that element on the cell's terrace", "about": "These values are gathered from the members' own records, and the series may have further members that aren't given here. A pair of members is compared in the methods that have both. The methods disagree on it if two put it in opposite orders, each by more than any stated margin, and it's otherwise too close to tell if one is within that margin. Signs are counted likewise. A percentage is null where the mean size is within the margin. Agreement between methods doesn't show that they're right.", "quantities": [{"quantity": "the barrier to the ligand's uptake, from the lowest earlier minimum, in eV", "methods_and_checks": ["Plane-wave PAW DFT on slabs in the DFT code, with no zero-point terms. A learned potential proposed the structures, r²SCAN+rVV10 converged them, and any other method is a single point on those. This sort of step hasn't been checked against measurements. In a related check of 14 measured bonds of H, O, Cl and I atoms to metals, r²SCAN+rVV10 overbound by a mean 12% (28% in the four with a halogen), where RPBE erred by 5%. RPBE has no dispersion term, so can put a state that dispersion binds, as it does a large adsorbed molecule, far too high. The methods' agreement is therefore also counted without it. Each member's path starts from just one arrangement. So a difference of several tenths of an eV, or as much as a barrier itself, may only reflect the side from which the ligand comes, or a missed path."], "members": [{"member": "1", "note": "Its own record lists a doubt. One of its adsorbed product's ligands still sits in a hollow of the terrace. ", "r²SCAN+rVV10": 0.69, "rev-vdW-DF2": 0.55, "RPBE": 0.54}, {"member": "4", "note": "Its own record lists a doubt. The barrier's saddle is that of the approach across the terrace, with the new bond's atoms still 4.1 Å apart. Its path ends 0.28 eV above the lowest adsorbed product found.", "r²SCAN+rVV10": 0.58, "rev-vdW-DF2": 0.49, "RPBE": 0.49}], "agreement": {"margin": 0.03, "all methods but RPBE": {"on_each_member's_sign": {"agree": 2, "disagree": 0}, "on_each_pair's_order": {"agree": 1, "disagree": 0}}, "all methods": {"on_each_member's_sign": {"agree": 2, "disagree": 0}, "on_each_pair's_order": {"agree": 1, "disagree": 0}}, "rev-vdW-DF2 against r²SCAN+rVV10": {"on_each_member's_sign": {"agree": 2, "disagree": 0}, "on_each_pair's_order": {"agree": 1, "disagree": 0}, "mean_difference": -0.115, "mean_absolute_difference_as_percent_of_the_mean_size": 18.1, "mean_absolute_difference_in_changes_between_members_as_percent_of_their_mean_size": 45.5}, "RPBE against r²SCAN+rVV10": {"on_each_member's_sign": {"agree": 2, "disagree": 0}, "on_each_pair's_order": {"agree": 1, "disagree": 0}, "mean_difference": -0.12, "mean_absolute_difference_as_percent_of_the_mean_size": 18.9, "mean_absolute_difference_in_changes_between_members_as_percent_of_their_mean_size": 54.5}}}, {"quantity": "the reaction energy of the ligand's uptake, to the lowest adsorbed product found, in eV", "methods_and_checks": ["Plane-wave PAW DFT on slabs in the DFT code, with no zero-point terms. A learned potential proposed the structures, r²SCAN+rVV10 converged them, and any other method is a single point on those. This sort of step hasn't been checked against measurements. In a related check of 14 measured bonds of H, O, Cl and I atoms to metals, r²SCAN+rVV10 overbound by a mean 12% (28% in the four with a halogen), where RPBE erred by 5%. RPBE has no dispersion term, so can put a state that dispersion binds, as it does a large adsorbed molecule, far too high. The methods' agreement is therefore also counted without it."], "members": [{"member": "1", "note": "Its own record lists a doubt. One of its adsorbed product's ligands still sits in a hollow of the terrace.", "r²SCAN+rVV10": 0.34, "rev-vdW-DF2": 0.25, "RPBE": 0.28}, {"member": "4", "note": "Its own record lists a doubt.", "r²SCAN+rVV10": 0.12, "rev-vdW-DF2": 0.0, "RPBE": -0.36}], "agreement": {"margin": 0.03, "all methods but RPBE": {"on_each_member's_sign": {"agree": 1, "disagree": 0, "too_close_to_tell": 1}, "on_each_pair's_order": {"agree": 1, "disagree": 0}}, "all methods": {"on_each_member's_sign": {"agree": 1, "disagree": 1}, "on_each_pair's_order": {"agree": 1, "disagree": 0}}, "rev-vdW-DF2 against r²SCAN+rVV10": {"on_each_member's_sign": {"agree": 1, "disagree": 0, "too_close_to_tell": 1}, "on_each_pair's_order": {"agree": 1, "disagree": 0}, "mean_difference": -0.105, "mean_absolute_difference_as_percent_of_the_mean_size": 45.7, "mean_absolute_difference_in_changes_between_members_as_percent_of_their_mean_size": 13.6}, "RPBE against r²SCAN+rVV10": {"on_each_member's_sign": {"agree": 1, "disagree": 1}, "on_each_pair's_order": {"agree": 1, "disagree": 0}, "mean_difference": -0.27, "mean_absolute_difference_as_percent_of_the_mean_size": 117.4, "mean_absolute_difference_in_changes_between_members_as_percent_of_their_mean_size": 190.9}}}, {"quantity": "the desorption energy of the lowest adsorbed product found, in eV", "methods_and_checks": ["Plane-wave PAW DFT on slabs in the DFT code, with no zero-point terms. A learned potential proposed the structures, r²SCAN+rVV10 converged them, and any other method is a single point on those. This sort of step hasn't been checked against measurements. In a related check of 14 measured bonds of H, O, Cl and I atoms to metals, r²SCAN+rVV10 overbound by a mean 12% (28% in the four with a halogen), where RPBE erred by 5%. RPBE has no dispersion term, so can put a state that dispersion binds, as it does a large adsorbed molecule, far too high. The methods' agreement is therefore also counted without it."], "members": [{"member": "1", "note": "Its own record lists a doubt. One of its adsorbed product's ligands still sits in a hollow of the terrace.", "r²SCAN+rVV10": 6.19, "rev-vdW-DF2": 5.98, "RPBE": 4.42}, {"member": "4", "note": "Its own record lists a doubt.", "r²SCAN+rVV10": 5.78, "rev-vdW-DF2": 5.79, "RPBE": 4.44}], "agreement": {"margin": 0.03, "all methods but RPBE": {"on_each_member's_sign": {"agree": 2, "disagree": 0}, "on_each_pair's_order": {"agree": 1, "disagree": 0}}, "all methods": {"on_each_member's_sign": {"agree": 2, "disagree": 0}, "on_each_pair's_order": {"agree": 0, "disagree": 0, "too_close_to_tell": 1}}, "rev-vdW-DF2 against r²SCAN+rVV10": {"on_each_member's_sign": {"agree": 2, "disagree": 0}, "on_each_pair's_order": {"agree": 1, "disagree": 0}, "mean_difference": -0.1, "mean_absolute_difference_as_percent_of_the_mean_size": 1.8, "mean_absolute_difference_in_changes_between_members_as_percent_of_their_mean_size": 53.7}, "RPBE against r²SCAN+rVV10": {"on_each_member's_sign": {"agree": 2, "disagree": 0}, "on_each_pair's_order": {"agree": 0, "disagree": 0, "too_close_to_tell": 1}, "mean_difference": -1.56, "mean_absolute_difference_as_percent_of_the_mean_size": 26.0, "mean_absolute_difference_in_changes_between_members_as_percent_of_their_mean_size": 104.9}}}, {"quantity": "the reaction energy, to the product in the gas, in eV", "methods_and_checks": ["Plane-wave PAW DFT on slabs in the DFT code, with no zero-point terms. A learned potential proposed the structures, r²SCAN+rVV10 converged them, and any other method is a single point on those. This sort of step hasn't been checked against measurements. In a related check of 14 measured bonds of H, O, Cl and I atoms to metals, r²SCAN+rVV10 overbound by a mean 12% (28% in the four with a halogen), where RPBE erred by 5%. RPBE has no dispersion term, so can put a state that dispersion binds, as it does a large adsorbed molecule, far too high. The methods' agreement is therefore also counted without it."], "members": [{"member": "1", "note": "Its own record lists a doubt. One of its adsorbed product's ligands still sits in a hollow of the terrace.", "r²SCAN+rVV10": 6.53, "rev-vdW-DF2": 6.23, "RPBE": 4.7}, {"member": "4", "note": "Its own record lists a doubt.", "r²SCAN+rVV10": 5.9, "rev-vdW-DF2": 5.79, "RPBE": 4.08}], "agreement": {"margin": 0.03, "all methods but RPBE": {"on_each_member's_sign": {"agree": 2, "disagree": 0}, "on_each_pair's_order": {"agree": 1, "disagree": 0}}, "all methods": {"on_each_member's_sign": {"agree": 2, "disagree": 0}, "on_each_pair's_order": {"agree": 1, "disagree": 0}}, "rev-vdW-DF2 against r²SCAN+rVV10": {"on_each_member's_sign": {"agree": 2, "disagree": 0}, "on_each_pair's_order": {"agree": 1, "disagree": 0}, "mean_difference": -0.205, "mean_absolute_difference_as_percent_of_the_mean_size": 3.3, "mean_absolute_difference_in_changes_between_members_as_percent_of_their_mean_size": 30.2}, "RPBE against r²SCAN+rVV10": {"on_each_member's_sign": {"agree": 2, "disagree": 0}, "on_each_pair's_order": {"agree": 1, "disagree": 0}, "mean_difference": -1.83, "mean_absolute_difference_as_percent_of_the_mean_size": 29.4, "mean_absolute_difference_in_changes_between_members_as_percent_of_their_mean_size": 1.6}}}]}